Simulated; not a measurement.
{"film": "amorphous InGaZnO₄ of low density (5.53 g/cm³)", "defect": "one added H", "method": "Plane-wave PAW DFT in VASP 6.6.1, with the potentials In_d, Ga_d_GW, Zn, O and H, at 450 eV, in a periodic amorphous cell of about 72 metal atoms, made self-consistent at the one k-point (¼, ¼, ¼). Each run begins with a rough one in PBEsol, which in a charged cell gives a BRMIX warning, as it starts from neutral atoms. Every run is a single point at a structure that r²SCAN relaxed in our DFT code, in a cell that a learned potential had quenched. A defect's structure is a minimum from a search about one site. It needn't be the lowest there, nor its charge the stable one. The cell has one defect for about 100 O, and a uniform background cancels any charge. Its O are matched to the perfect film's by the least movement, which also names any vacant site, and a distance from the defect is from the nearest of that site and its H. r²SCAN and LAK are meta-GGAs, and HSE06 is a screened hybrid. A shift is a core electron's binding energy, as XPS sees it, less its element's mean in the perfect cell. An initial-state shift has no hole, and is that of the depth of r²SCAN's 1s level, for the metals too. A shift with the hole comes from the cost in total energy of taking an electron from one atom's O 1s, In 3d, Ga 2p or Zn 2p shell and out of the cell, while the valence electrons relax, without spin, and the atoms and the other core electrons are held. That cost less the 1s level's depth is set against its mean over eight O, or two atoms of that metal, drawn at random from the perfect cell, and the difference is added to the initial-state shift. A defect's cell is aligned with the perfect one on the levels of the half of the atoms that lie furthest from the defect. The atoms described are any hydroxyl's O, the nearest metal to any H on metal and, where electrons are trapped, the nearby metal or pair of metals whose spheres gain most s electrons in r²SCAN. Beside an H, those must also match the metals that hold the electrons in our DFT code. If that leaves no O or no metal, the most changed one is added, which is that within 4 Å whose 1s level the defect moves most, up or down. In, Ga and Zn count as bonded to O within 2.65, 2.35 and 2.5 Å, and to H within 2.45, 2.2 and 2.25, and H to O within 1.3.", "film's_making": "The film is modelled by 8 cubic, periodic and stoichiometric cells of 168 atoms, with no surface and no hydrogen of their own. A learned potential cooled each from a melt, at 10 K/ps from 1,900 to 700 K, in a swollen box that it then released, which left it less dense, with wider voids. r²SCAN relaxed the cells to zero pressure, though a cube keeps a shear stress of about 1 GPa, and aged them: it put a vacancy (neutral, and +2) or a proton at each O, or a hydride beside each metal atom, relaxed, undid that and relaxed again, and kept any form that was over 0.04 eV lower with no O–O or metal–metal bond. A wider search can still find lower ones. A sputtered or ALD film isn't made so, and its structure may differ.", "known_errors": "An initial-state shift can have the wrong sign beside a defect: in our first 450 or so defects, r²SCAN's hole added 0.4 to 1.0 eV at a hydroxyl, and took 0.3 to 1.0 eV from a metal with trapped electrons, 0.2 ± 0.1 from a hydride's metal and 0.1 ± 0.2 from an O beside a vacancy. Beside a charged defect that was alone, with no free carriers, the shifts would be roughly 0.2 eV higher for each positive charge and lower for each negative one, which can be 100% of them, and that isn't added. The few drawn atoms leave the zero of the shifts with a hole unsure by about 0.04 eV, or 8% of a shift of 0.5 eV. In five defects' cells, a cutoff of 600 eV or four k-points moved r²SCAN's shifts by at most 0.01 eV, or 2% of their mean size. Between gases, such shifts were within about 5% of those of PySCF with all electrons, though each metal had only two or three gases. No larger cell was tried, and no second code has repeated a film.", "lab_check": "Against hydroxyls' measured O 1s shifts in eight crystalline hydroxides and oxyhydroxides, r²SCAN's were 14% (0.16 eV) off on average, mostly too small, which passes our bar of 25%. LAK's and HSE06's were 12% off. In amorphous InGaZnO₄, ZnGa₂O₄ and ZnAl₂O₄, seven separations of O 1s from a metal's line, less the same in that metal's own oxide, were 92% (0.23 eV) off in r²SCAN, which misses that bar, though the sources themselves scatter by 0.1 to 0.3 eV. The shifts of metal–metal bonds in GaSe and InSe had the right sign and were 33% too small, but are too few for a test. No shift at a vacancy or a hydride was checked.", "series": "XPS shifts: added H atoms in amorphous InGaZnO₄ of low density (5.53 g/cm³)", "cell": {"name": "cell 4, site 141", "atoms_with_no_defect": "In24 Ga24 Zn24 O96", "side_Å": 13.16, "film's_density_g/cm³": 5.53}, "charge": "−1", "hydrogen_is": "H on metal", "atoms_within_4_Å_of_the_defect_or_described_below,_by_their_numbers_in_this_cell,_xyz_in_Å": "H 168: 0.00 0.00 0.00; Zn 48: -1.22 -0.61 0.90; Zn 52: 0.06 -0.71 -1.56; Zn 53: -0.58 2.05 1.39; O 98: -1.38 2.17 -0.40; O 104: 0.93 0.81 -2.39; O 140: 1.14 -2.23 -1.18; O 112: -0.92 0.31 2.63; Zn 66: 0.06 2.36 -1.63; O 145: -1.20 -2.49 0.82; O 84: -2.94 -0.68 -0.13; Zn 49: -2.72 0.99 -1.24; O 141: -1.54 -1.24 -2.54; O 125: 1.88 -0.26 2.67; O 94: 1.06 2.72 1.93; Ga 36: 0.35 -0.59 3.64; In 10: 0.25 -3.72 -0.02; In 7: -2.69 -2.53 -1.34", "about_this_form": ["This form came from a search for H on metal, which usually isn't the lowest at this charge: in r²SCAN a hydroxyl beside a metal–metal bond is often lower.", "The film doesn't go back once this defect is undone, so its changes include a lasting rearrangement."], "atoms": [{"line": "O 1s of atom 98", "is": "the most changed O within 4 Å", "neighbours_(and_how_many_O_each_metal_has)": "Zn at 1.90 Å (4 O), Zn at 1.96 Å (4 O), Zn at 1.98 Å (4 O), Zn at 2.05 Å (5 O)", "from_the_defect_Å": 2.6, "in_the_perfect_film": "Zn at 2.00 Å (4 O), Zn at 2.00 Å (4 O), Zn at 2.06 Å (4 O), Zn at 2.15 Å (4 O), Zn at 2.31 Å (4 O)", "moved_from_there_Å": 1.32, "initial-state_shift_in_r²SCAN_eV": -0.39, "of_which_the_change_from_the_perfect_film_eV": -0.78, "shift_with_the_hole_eV": {"r²SCAN": -0.48, "LAK": -0.54, "HSE06": -0.54}}, {"line": "Zn 2p of atom 48", "is": "the nearest metal to an H on metal", "neighbours": "O at 1.89, 1.99 and 2.00 Å; H at 1.63 Å; nearest metal Zn at 2.77 Å", "from_the_defect_Å": 1.63, "in_the_perfect_film": "O at 1.88, 1.95, 1.98 and 2.15 Å; nearest metal Zn at 2.78 Å", "moved_from_there_Å": 0.27, "initial-state_shift_in_r²SCAN_eV": 0.51, "of_which_the_change_from_the_perfect_film_eV": 0.08, "shift_with_the_hole_eV": {"r²SCAN": 0.14, "LAK": 0.09, "HSE06": 0.12}}], "other_atoms_within_4_Å": {"columns": "the atom (and its neighbours), its distance from the defect in Å, its initial-state shift in r²SCAN, and the change in that from the perfect film, in eV", "rows": ["Zn 52 (3 O and 1 H, was 4 O) 1.71 -0.02 0.03", "Zn 53 (4 O) 2.54 -0.13 -0.12", "O 104 (GaZn2) 2.69 -0.14 0.04", "O 140 (InGaZn) 2.78 -0.66 -0.17", "O 112 (InGaZn2) 2.81 0.49 -0.14", "Zn 66 (4 O) 2.86 -0.19 -0.41", "O 145 (In2GaZn, was InGaZn) 2.89 -0.29 -0.10", "O 84 (InGaZn2) 3.02 -0.03 0.01", "Zn 49 (4 O) 3.15 -0.27 -0.28", "O 141 (InGaZn) 3.22 -0.44 -0.15", "O 125 (Ga2Zn) 3.28 0.22 0.00", "O 94 (InZn2) 3.50 -0.35 0.05", "Ga 36 (4 O) 3.70 0.12 0.02", "In 10 (5 O) 3.73 -0.45 -0.02", "In 7 (6 O, was 5 O) 3.92 -0.07 0.03"]}, "initial-state_shifts_in_r²SCAN_of_the_cell's_96_O": {"mean_change_from_the_perfect_film_of_the_9_within_4_Å_eV": -0.14, "greatest_eV": {"here": 0.97, "at_the_same_sites_in_the_perfect_film": 0.95}, "number_over_+0.8_eV": {"here": 4, "at_the_same_sites_in_the_perfect_film": 4}}, "rough_addition_to_the_shifts_beside_the_defect_if_it_were_alone,_with_no_background_or_free_carriers,_as_a_point_charge_in_the_film's_calculated_static_permittivity_eV": -0.23, "mean_seconds_for_one_hole_on_16_vCPUs,_with_the_last_two_starting_from_r²SCAN's_orbitals": {"the start in PBEsol": 238, "r²SCAN": 420, "LAK": 468, "HSE06": 2346}, "run_times": ["r²SCAN ground state, with core levels and field gradients, in VASP, 2 runs (168 to 169 atoms): 605 to 833 s each on 16 vCPUs (AMD EPYC).", "single points with a core hole in r²SCAN, then LAK, then HSE06, in VASP, 2 runs (169 atoms): 3,395 to 3,551 s each on 16 vCPUs (AMD EPYC, Intel Xeon).", "LAK ground state, with core levels and field gradients, in VASP (169 atoms): 1,132 s on 16 vCPUs (Intel Xeon).", "HSE06 ground state, with core levels and field gradients, in VASP (169 atoms): 3,980 s on 16 vCPUs (Intel Xeon)."]}